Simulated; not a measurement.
{"formula": "SrLu2O4", "space_group": "Pnma", "property": "lattice thermal conductivity", "of": {"temperature_K": 600}, "method": {"name": "the phonons' Boltzmann equation with three-phonon, four-phonon and isotope scattering, and wave-like tunnelling between branches, on forces from r²SCAN", "program": "The DFT code, phono3py 4.13 and FourPhonon 1.3, with our own scripts for the force constants", "known_error": "In our test of r²SCAN near 300 K on 7 crystals with such strongly damped phonons, it was typically a factor of 1.4 from the measured value, and mostly too low."}, "notes": ["The crystal is taken as perfectly ordered, and any mixing of its elements on one kind of site, as in a solid solution, would usually lower the conductivity, and greatly if their masses differ widely.", "The conductivity is a mean over directions, for the perfect lattice as it is at 0 K, whether or not that survives to this temperature.", "The force constants were fitted to the forces in 50 randomly displaced supercells, with Born charges found by perturbation theory with r²SCAN.", "The strongest bonds set the cubic forces' share, which says little of a loosely held atom.", "The carriers' medians are weighted by the heat that each mode carries, and that of the free path needn't be the product of the other two. These medians follow whichever modes still carry the heat, so more scattering can raise them.", "The carriers' speed along a direction is only its part that way, and the figures that name no direction are of the mean.", "Branches are counted from the lowest at each wavevector.", "The phonons' mesh has 195 wavevectors, and a listed mode's share of the heat is that of all its equivalent wavevectors together. The modes nearest Γ also stand for the longer waves that the mesh misses, so their shares, and those of the lowest frequencies, depend on the mesh.", "Tunnelling between branches is in the conductivity, and is left out of the shares of the heat and of the medians.", "The grains' walls are taken to scatter every phonon. The values by axis within one grain have the bulk crystal's tunnelling.", "An element's sites are numbered in the order in which the structure lists them.", "Wavevectors q are in the reciprocal axes of the conventional cell.", "The remaining notes are on the crystal's structure and ground state.", "The gap in r²SCAN is typically 20 to 30% too narrow, by our tests."], "caution": "Some of these results are doubtful; see the notes after them.", "structure": {"cell": {"a": 9.965, "b": 3.331, "c": 11.73}, "sites": [["Sr", "4c", 0.2462, 0.25, 0.1508], ["Lu", "4c", 0.0739, 0.25, 0.3883], ["Lu", "4c", 0.0786, 0.25, 0.8912], ["O", "4c", 0.0757, 0.25, 0.5762], ["O", "4c", 0.2902, 0.25, 0.8306], ["O", "4c", 0.3776, 0.25, 0.521], ["O", "4c", 0.4816, 0.25, 0.2832]], "relaxed_in": "r²SCAN", "starting_structure": "a calculated one from the Open Quantum Materials Database"}, "values": {"conductivity_W_per_m_K": 3.1, "conductivity_by_axis_W_per_m_K": {"a": 2.2, "b": 4.8, "c": 2.1}, "isotopically_pure_conductivity_W_per_m_K": 3.1, "conductivity_in_100_nm_grains_W_per_m_K": 2.5, "conductivity_by_axis_within_one_100_nm_grain_W_per_m_K": {"a": 1.8, "b": 4.0, "c": 1.7}, "frequency_below_which_heat_is_carried_in_100_nm_grains_cm-1": {"50%": 74, "90%": 161}, "percent_of_heat_by_the_lowest_three_branches_in_100_nm_grains": 41, "lattice_thermal_diffusivity_mm2_per_s": 1.1, "isochoric_heat_capacity_MJ_per_m3_K": 2.84, "heat_carriers": {"median_free_path_nm": 14, "median_speed_km_per_s": 2.6, "median_lifetime_ps": 5.1, "percent_of_heat_capacity_that_carries_half_the_heat": 0.93}, "heat_carriers_along_the_best_direction": {"median_speed_km_per_s": 2.0, "median_lifetime_ps": 3.0, "percent_of_heat_capacity_that_carries_half_the_heat": 1.5}, "heat_carriers_along_the_worst_direction": {"median_speed_km_per_s": 2.0, "median_lifetime_ps": 9.5, "percent_of_heat_capacity_that_carries_half_the_heat": 0.23}, "frequency_below_which_heat_is_carried_cm-1": {"50%": 61, "90%": 151}, "percent_of_heat_by_frequency_cm-1": {"0 to 20": 4, "20 to 40": 22, "40 to 60": 23, "60 to 80": 13, "80 to 100": 9, "100 to 120": 8, "120 to 140": 7, "140 to 160": 5, "160 to 180": 2, "180 to 200": 2, "over 200": 4}, "percent_of_heat_by_branch": {"1": 17, "2": 21, "3": 13, "4": 3, "5": 6, "6": 1, "7 to 84": 39}, "modes_that_carry_the_most_heat": [{"branch": 3, "at": "q = (0, 1/13, 0)", "equivalent_wavevectors": 2, "frequency_cm-1": 45, "speed_km_per_s": 5.7, "lifetime_ps": 22, "percent_of_heat": 5.4}, {"branch": 2, "at": "q = (1/5, 1/13, 1/3)", "equivalent_wavevectors": 8, "frequency_cm-1": 43, "speed_km_per_s": 2.9, "lifetime_ps": 14, "percent_of_heat": 3.1}, {"branch": 3, "at": "q = (1/5, 1/13, 0)", "equivalent_wavevectors": 4, "frequency_cm-1": 53, "speed_km_per_s": 5.1, "lifetime_ps": 9.4, "percent_of_heat": 3.1}, {"branch": 2, "at": "q = (0, 1/13, 1/3)", "equivalent_wavevectors": 4, "frequency_cm-1": 39, "speed_km_per_s": 2.9, "lifetime_ps": 23, "percent_of_heat": 2.9}, {"branch": 3, "at": "q = (1/5, 0, 0)", "equivalent_wavevectors": 2, "frequency_cm-1": 33, "speed_km_per_s": 4.8, "lifetime_ps": 16, "percent_of_heat": 2.3}, {"branch": 2, "at": "q = (1/5, 1/13, 0)", "equivalent_wavevectors": 4, "frequency_cm-1": 32, "speed_km_per_s": 3.1, "lifetime_ps": 18, "percent_of_heat": 2.1}, {"branch": 2, "at": "q = (1/5, 0, 0)", "equivalent_wavevectors": 2, "frequency_cm-1": 19, "speed_km_per_s": 2.8, "lifetime_ps": 42, "percent_of_heat": 2.0}, {"branch": 1, "at": "q = (0, 0, 1/3)", "equivalent_wavevectors": 2, "frequency_cm-1": 27, "speed_km_per_s": 2.7, "lifetime_ps": 26, "percent_of_heat": 2.0}], "heat_capacity_weighted_anharmonic_linewidth_percent_of_frequency": 5.0, "cubic_forces_at_classical_thermal_displacements_percent_of_harmonic": 21, "four_phonon_percent_of_heat_carrying_phonons_scattering": 10, "tunnelling_percent_of_conductivity": 17}, "ground_state": {"method": "r²SCAN", "program": "dft", "energy_above_hull_meV_per_atom": 0, "magnetic_order": "none"}, "notes_on_the_results": {"notes": ["The conductivity would be 10% higher without four-phonon scattering, and 1% lower in the relaxation-time approximation.", "Our own correction for the longest sound waves, which phono3py's mesh samples poorly, gives 12% of the conductivity.", "Tunnelling isn't calculated again for the mean values without four-phonon scattering, with one isotope of each element and in grains, but is held at 0.53 W/(m K).", "By the fitted force constants, the lowest optical mode at Γ is 58 cm⁻¹, moving the atoms mostly along b, with 87% of its kinetic energy on Lu (86% on Lu1); and the lowest mode of the waves that double the cell, at q = (0, 0, 1/2), is 39 cm⁻¹, moving the atoms mostly along a, with 71% of its kinetic energy on Lu (37% on Lu1 and 34% on Lu2), 17% on Sr and 12% on O. Under 40 cm⁻¹ the fit can be off by tens of cm⁻¹, and can hide a weak instability.", "At 600 K its phonons are strongly damped. Heat then also shifts their frequencies, which is left out, and can change the value by a third or more.", "A separate calculation of its harmonic spectrum, by frozen waves, found no imaginary mode at its own wavevectors.", "The remaining notes are on the crystal's structure and ground state.", "Learned potentials relaxed some other structures of this formula and put them higher, and DFT didn't calculate them, so one may still be lower."]}, "run_times": {"this_property": ["Drawing of randomly displaced supercells: 2 s on 4 vCPUs (Intel Xeon).", "r²SCAN single point, 54 runs: from 12 s (112 atoms, 2 k-points) to 51 s (140 atoms, 4 k-points) on 16 vCPUs, summing to 21 min.", "r²SCAN DFPT permittivity and Born charges with their ground state (28 atoms, 24 k-points, further k-points of its own for the field's response): 74 s on 16 vCPUs (AMD EPYC).", "phono3py and FourPhonon, phonon Boltzmann transport with three-phonon scattering and randomly sampled four-phonon processes, after a fit of force constants to given forces (28 atoms, 195 three-phonon q-points): 6.2 min on 16 vCPUs (AMD EPYC).", "Together these used 7.5 vCPU-hours."]}}